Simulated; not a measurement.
{"material": "Si₀.₄₃₇₅Ge₀.₅₆₂₅/Si₀.₆₅₆₂₅Ge₀.₃₄₃₇₅ on Si₀.₂₅Ge₀.₇₅(001)", "family": "junctions of silicon, germanium and tin", "design": {"substrate": "Si0.25Ge0.75", "face": "001", "first": "Si0.4375Ge0.5625", "second": "Si0.65625Ge0.34375"}, "junction": "Si₀.₄₃₇₅Ge₀.₅₆₂₅/Si₀.₆₅₆₂₅Ge₀.₃₄₃₇₅ on Si₀.₂₅Ge₀.₇₅(001)", "substrate": "Si0.25Ge0.75", "face": "001", "method": "VASP. Each layer is strained to the substrate's lattice and relaxed in r²SCAN+rVV10. Its band edges are HSE06's, plus the shift that spin–orbit coupling gives the valence edge in r²SCAN. A superlattice of the two, relaxed in r²SCAN, lines them up. An alloy's conduction edge is the centre of its lowest unfolded valley. Its valence edge comes from the centre of its cell's three top levels, split again by the standard three-band formula, with its parents' calculated splitting under this strain and the cell's own strength of spin–orbit coupling.", "check_against_measurements": {"summary": "Against 19 measured junctions on (001), the barrier for holes missed by 0.10 eV on average, which passed narrowly. Most were measured by only one laboratory each, 17 have pure silicon as one side, and only three differ in tin, by up to 10%. The four barriers for electrons all join silicon to alloys with at most 35% germanium, so those in germanium-rich or tin alloys are unchecked, as are junctions of germanium with its tin alloys, the (110) face and the gaps.", "properties": {"barrier for holes": {"bar": "met", "least_change_taken_as_resolved": "0.2 eV"}, "barrier for electrons": {"bar": "missed, with only four measured junctions against the six needed, though those were 0.05 eV off on average", "least_change_taken_as_resolved": "0.2 eV"}}}, "limits": "The atoms are at rest and the interfaces abrupt. Each layer is taken as coherent and uniform, whether or not it could be grown so. This method's gaps are mostly too small, by up to about 0.3 eV in cubic III–V compounds, 0.5 in cubic II–VI ones and 0.9 in ZnO, so it can close a narrow gap that is really open. Against the centre of the top levels in cells of 256 atoms, in r²SCAN without spin–orbit coupling, an alloy's valence edge was mostly within 0.04 eV, but up to 0.12 too low in alloys of very unlike anions, whose highest, partly localised level lay up to 0.18 above it. The small cell also mixes the valleys, so the conduction edge can lie 0.3 eV above the cell's lowest level, and is then uncertain by about 0.1.", "definition": "A barrier is the step in energy that a carrier meets in passing from the first layer into the second, as the mean of the superlattice's two interfaces. For electrons it is the second layer's conduction edge less the first's, and for holes the first layer's valence edge less the second's.", "barriers_eV": {"HSE06": {"electrons": -0.211, "holes": 0.086}, "HSE06 with spin–orbit coupling": {"electrons": -0.211, "holes": 0.11}}, "alignment_as_calculated": "of type II, with electrons in the second layer and holes in the first, whose edges lie 0.64 eV apart, though its smaller barrier is near enough to zero for the method's error to change the type", "first_layer": {"material": "Si0.4375Ge0.5625", "cell": "one special quasirandom structure of 32 atoms", "unstrained_a_by_Vegards_law_A": 5.555, "mean_strain_in_plane_percent": 0.74, "strain_along_growth_axis_percent": -0.79, "mean_tensile_stress_in_plane_GPa": 1.4, "mean_bond_lengths_A": {"Ge–Ge": 2.447, "Si–Ge": 2.406, "Si–Si": 2.367}, "band_gap_eV": {"HSE06": 0.894, "HSE06 with spin–orbit coupling": 0.855}, "HSE06_valleys_above_conduction_edge_eV": {"Δ": [0.17, 0.16, 0.0], "X": [0.29, 0.29, 0.13], "L": [0.39, 0.41, 0.41, 0.39], "Γ": [1.25]}, "splitting_of_top_two_valence_bands_from_its_parents_under_this_strain_eV": 0.073, "small_cells_own_highest_level_above_the_valence_edge_eV": -0.004, "structure_before_relaxing": {"cell_A": [[7.914, 0.0, 0.0], [0.0, 7.914, 0.0], [0.0, 0.0, 11.033]], "symbols": ["Si", "Ge", "Ge", "Si", "Si", "Si", "Ge", "Si", "Ge", "Ge", "Si", "Si", "Ge", "Ge", "Si", "Ge", "Ge", "Si", "Ge", "Si", "Ge", "Si", "Ge", "Ge", "Ge", "Ge", "Si", "Ge", "Ge", "Si", "Si", "Ge"], "positions_A": [[0.0, 0.0, 0.69], [1.978, 0.0, 2.069], [1.978, 1.978, 3.448], [0.0, 1.978, 4.827], [0.0, 0.0, 6.206], [1.978, 0.0, 7.586], [1.978, 1.978, 8.965], [0.0, 1.978, 10.344], [0.0, 3.957, 0.69], [1.978, 3.957, 2.069], [1.978, 5.935, 3.448], [0.0, 5.935, 4.827], [0.0, 3.957, 6.206], [1.978, 3.957, 7.586], [1.978, 5.935, 8.965], [0.0, 5.935, 10.344], [3.957, 0.0, 0.69], [5.935, 0.0, 2.069], [5.935, 1.978, 3.448], [3.957, 1.978, 4.827], [3.957, 0.0, 6.206], [5.935, 0.0, 7.586], [5.935, 1.978, 8.965], [3.957, 1.978, 10.344], [3.957, 3.957, 0.69], [5.935, 3.957, 2.069], [5.935, 5.935, 3.448], [3.957, 5.935, 4.827], [3.957, 3.957, 6.206], [5.935, 3.957, 7.586], [5.935, 5.935, 8.965], [3.957, 5.935, 10.344]]}, "structure_after_relaxing": {"cell_A": [[7.914, 0.0, 0.0], [0.0, 7.914, 0.0], [0.0, 0.0, 11.022]], "symbols": ["Si", "Ge", "Ge", "Si", "Si", "Si", "Ge", "Si", "Ge", "Ge", "Si", "Si", "Ge", "Ge", "Si", "Ge", "Ge", "Si", "Ge", "Si", "Ge", "Si", "Ge", "Ge", "Ge", "Ge", "Si", "Ge", "Ge", "Si", "Si", "Ge"], "positions_A": [[-0.029, 0.013, 0.689], [1.944, -0.023, 2.072], [1.971, 1.969, 3.502], [-0.008, 1.947, 4.866], [-0.001, -0.014, 6.2], [1.946, -0.022, 7.561], [1.94, 1.939, 8.959], [-0.009, 1.945, 10.356], [-0.0, 3.941, 0.661], [1.965, 3.98, 2.101], [1.942, 5.945, 3.469], [-0.007, 5.969, 4.811], [-0.031, 3.972, 6.171], [1.965, 3.979, 7.589], [1.968, 5.973, 8.928], [-0.009, 5.97, 10.3], [3.988, -0.017, 0.717], [5.97, -0.022, 2.071], [5.944, 1.94, 3.472], [3.966, 1.965, 4.841], [3.957, 0.015, 6.229], [5.967, -0.023, 7.56], [5.975, 1.97, 8.929], [3.966, 1.966, 10.329], [3.957, 3.975, 0.688], [5.949, 3.98, 2.099], [5.974, 5.973, 3.442], [3.965, 5.949, 4.783], [3.987, 3.942, 6.2], [5.949, 3.978, 7.586], [5.945, 5.943, 8.9], [3.964, 5.95, 10.268]]}}, "second_layer": {"material": "Si0.65625Ge0.34375", "cell": "one special quasirandom structure of 32 atoms", "unstrained_a_by_Vegards_law_A": 5.507, "mean_strain_in_plane_percent": 1.62, "strain_along_growth_axis_percent": -1.44, "mean_tensile_stress_in_plane_GPa": 2.9, "mean_bond_lengths_A": {"Ge–Ge": 2.451, "Si–Ge": 2.409, "Si–Si": 2.375}, "band_gap_eV": {"HSE06": 0.769, "HSE06 with spin–orbit coupling": 0.754}, "HSE06_valleys_above_conduction_edge_eV": {"Δ": [0.3, 0.3, 0.0], "X": [0.39, 0.39, 0.15], "L": [0.7, 0.68, 0.68, 0.7], "Γ": [1.87]}, "splitting_of_top_two_valence_bands_from_its_parents_under_this_strain_eV": 0.177, "small_cells_own_highest_level_above_the_valence_edge_eV": 0.004, "structure_before_relaxing": {"cell_A": [[7.914, 0.0, 0.0], [0.0, 7.914, 0.0], [0.0, 0.0, 10.849]], "symbols": ["Si", "Si", "Si", "Ge", "Si", "Si", "Si", "Si", "Ge", "Ge", "Ge", "Si", "Ge", "Si", "Si", "Si", "Si", "Ge", "Ge", "Si", "Si", "Si", "Si", "Ge", "Ge", "Si", "Ge", "Si", "Si", "Si", "Ge", "Si"], "positions_A": [[0.0, 0.0, 0.678], [1.978, 0.0, 2.034], [1.978, 1.978, 3.39], [0.0, 1.978, 4.747], [0.0, 0.0, 6.103], [1.978, 0.0, 7.459], [1.978, 1.978, 8.815], [0.0, 1.978, 10.171], [0.0, 3.957, 0.678], [1.978, 3.957, 2.034], [1.978, 5.935, 3.39], [0.0, 5.935, 4.747], [0.0, 3.957, 6.103], [1.978, 3.957, 7.459], [1.978, 5.935, 8.815], [0.0, 5.935, 10.171], [3.957, 0.0, 0.678], [5.935, 0.0, 2.034], [5.935, 1.978, 3.39], [3.957, 1.978, 4.747], [3.957, 0.0, 6.103], [5.935, 0.0, 7.459], [5.935, 1.978, 8.815], [3.957, 1.978, 10.171], [3.957, 3.957, 0.678], [5.935, 3.957, 2.034], [5.935, 5.935, 3.39], [3.957, 5.935, 4.747], [3.957, 3.957, 6.103], [5.935, 3.957, 7.459], [5.935, 5.935, 8.815], [3.957, 5.935, 10.171]]}, "structure_after_relaxing": {"cell_A": [[7.914, 0.0, 0.0], [0.0, 7.914, 0.0], [0.0, 0.0, 10.855]], "symbols": ["Si", "Si", "Si", "Ge", "Si", "Si", "Si", "Si", "Ge", "Ge", "Ge", "Si", "Ge", "Si", "Si", "Si", "Si", "Ge", "Ge", "Si", "Si", "Si", "Si", "Ge", "Ge", "Si", "Ge", "Si", "Si", "Si", "Ge", "Si"], "positions_A": [[0.033, 0.007, 0.646], [1.984, 0.021, 2.015], [2.008, 1.942, 3.397], [0.03, 1.948, 4.757], [0.003, -0.021, 6.136], [1.978, -0.007, 7.462], [1.957, 1.971, 8.788], [0.001, 1.953, 10.133], [-0.019, 3.95, 0.647], [1.978, 3.935, 2.065], [1.979, 5.974, 3.427], [0.0, 5.964, 4.786], [0.011, 3.98, 6.138], [2.003, 3.964, 7.496], [1.985, 5.943, 8.816], [0.028, 5.961, 10.162], [3.925, -0.021, 0.662], [5.932, -0.009, 1.985], [5.905, 1.992, 3.395], [3.928, 1.973, 4.779], [3.953, 0.006, 6.121], [5.935, 0.022, 7.436], [5.957, 1.964, 8.786], [3.957, 1.948, 10.138], [3.976, 3.98, 0.663], [5.935, 3.964, 2.036], [5.935, 5.92, 3.426], [3.957, 5.939, 4.807], [3.945, 3.949, 6.124], [5.911, 3.937, 7.469], [5.928, 5.952, 8.816], [3.928, 5.966, 10.167]]}}, "superlattice_before_relaxing": {"cell_A": [[7.914, 0.0, 0.0], [0.0, 7.914, 0.0], [0.0, 0.0, 32.815]], "symbols": ["Si", "Ge", "Ge", "Si", "Si", "Si", "Ge", "Si", "Ge", "Ge", "Si", "Si", "Ge", "Ge", "Si", "Ge", "Ge", "Si", "Ge", "Si", "Ge", "Si", "Ge", "Ge", "Ge", "Ge", "Si", "Ge", "Ge", "Si", "Si", "Ge", "Si", "Ge", "Ge", "Si", "Ge", "Ge", "Si", "Si", "Ge", "Si", "Ge", "Si", "Ge", "Ge", "Si", "Ge", "Si", "Si", "Si", "Ge", "Si", "Si", "Si", "Si", "Ge", "Ge", "Ge", "Si", "Ge", "Si", "Si", "Si", "Si", "Ge", "Ge", "Si", "Si", "Si", "Si", "Ge", "Ge", "Si", "Ge", "Si", "Si", "Si", "Ge", "Si", "Si", "Si", "Si", "Ge", "Ge", "Ge", "Ge", "Si", "Si", "Ge", "Ge", "Si", "Ge", "Si", "Ge", "Si"], "positions_A": [[7.885, 0.013, 0.689], [1.944, 7.891, 2.072], [1.971, 1.969, 3.502], [7.906, 1.947, 4.866], [7.913, 7.9, 6.2], [1.946, 7.892, 7.561], [1.94, 1.939, 8.959], [7.905, 1.945, 10.356], [7.914, 3.941, 0.661], [1.965, 3.98, 2.101], [1.942, 5.945, 3.469], [7.907, 5.969, 4.811], [7.883, 3.972, 6.171], [1.965, 3.979, 7.589], [1.968, 5.973, 8.928], [7.905, 5.97, 10.3], [3.988, 7.897, 0.717], [5.97, 7.892, 2.071], [5.944, 1.94, 3.472], [3.966, 1.965, 4.841], [3.957, 0.015, 6.229], [5.967, 7.891, 7.56], [5.975, 1.97, 8.929], [3.966, 1.966, 10.329], [3.957, 3.975, 0.688], [5.949, 3.98, 2.099], [5.974, 5.973, 3.442], [3.965, 5.949, 4.783], [3.987, 3.942, 6.2], [5.949, 3.978, 7.586], [5.945, 5.943, 8.9], [3.964, 5.95, 10.268], [7.885, 0.013, 11.711], [1.944, 7.891, 13.094], [1.971, 1.969, 14.524], [7.906, 1.947, 15.888], [7.914, 3.941, 11.683], [1.965, 3.98, 13.123], [1.942, 5.945, 14.491], [7.907, 5.969, 15.833], [3.988, 7.897, 11.739], [5.97, 7.892, 13.093], [5.944, 1.94, 14.494], [3.966, 1.965, 15.863], [3.957, 3.975, 11.71], [5.949, 3.98, 13.121], [5.974, 5.973, 14.464], [3.965, 5.949, 15.805], [0.033, 0.007, 17.179], [1.984, 0.021, 18.548], [2.008, 1.942, 19.93], [0.03, 1.948, 21.29], [0.003, 7.892, 22.669], [1.978, 7.907, 23.995], [1.957, 1.971, 25.321], [0.001, 1.953, 26.666], [7.895, 3.95, 17.18], [1.978, 3.935, 18.598], [1.979, 5.974, 19.96], [0.0, 5.964, 21.319], [0.011, 3.98, 22.671], [2.003, 3.964, 24.028], [1.985, 5.943, 25.349], [0.028, 5.961, 26.695], [3.925, 7.893, 17.195], [5.932, 7.905, 18.518], [5.905, 1.992, 19.928], [3.928, 1.973, 21.312], [3.953, 0.006, 22.654], [5.935, 0.022, 23.969], [5.957, 1.964, 25.319], [3.957, 1.948, 26.671], [3.976, 3.98, 17.196], [5.935, 3.964, 18.569], [5.935, 5.92, 19.959], [3.957, 5.939, 21.34], [3.945, 3.949, 22.657], [5.911, 3.937, 24.002], [5.928, 5.952, 25.348], [3.928, 5.966, 26.7], [0.033, 0.007, 28.034], [1.984, 0.021, 29.403], [2.008, 1.942, 30.784], [0.03, 1.948, 32.145], [7.895, 3.95, 28.035], [1.978, 3.935, 29.453], [1.979, 5.974, 30.815], [0.0, 5.964, 32.174], [3.925, 7.893, 28.05], [5.932, 7.905, 29.373], [5.905, 1.992, 30.783], [3.928, 1.973, 32.167], [3.976, 3.98, 28.051], [5.935, 3.964, 29.424], [5.935, 5.92, 30.814], [3.957, 5.939, 32.195]]}, "superlattice_after_relaxing": {"cell_A": [[7.914, 0.0, 0.0], [0.0, 7.914, 0.0], [0.0, 0.0, 32.815]], "symbols": ["Si", "Ge", "Ge", "Si", "Si", "Si", "Ge", "Si", "Ge", "Ge", "Si", "Si", "Ge", "Ge", "Si", "Ge", "Ge", "Si", "Ge", "Si", "Ge", "Si", "Ge", "Ge", "Ge", "Ge", "Si", "Ge", "Ge", "Si", "Si", "Ge", "Si", "Ge", "Ge", "Si", "Ge", "Ge", "Si", "Si", "Ge", "Si", "Ge", "Si", "Ge", "Ge", "Si", "Ge", "Si", "Si", "Si", "Ge", "Si", "Si", "Si", "Si", "Ge", "Ge", "Ge", "Si", "Ge", "Si", "Si", "Si", "Si", "Ge", "Ge", "Si", "Si", "Si", "Si", "Ge", "Ge", "Si", "Ge", "Si", "Si", "Si", "Ge", "Si", "Si", "Si", "Si", "Ge", "Ge", "Ge", "Ge", "Si", "Si", "Ge", "Ge", "Si", "Ge", "Si", "Ge", "Si"], "positions_A": [[7.887, -0.023, 0.725], [1.954, 7.887, 2.089], [1.972, 1.966, 3.516], [7.906, 1.945, 4.875], [7.912, 7.898, 6.204], [1.944, 7.891, 7.566], [1.939, 1.939, 8.963], [7.903, 1.945, 10.357], [7.924, 3.978, 0.693], [1.973, 3.981, 2.128], [1.953, 5.946, 3.49], [7.905, 5.969, 4.812], [7.882, 3.973, 6.174], [1.964, 3.978, 7.592], [1.969, 5.972, 8.929], [7.904, 5.967, 10.297], [3.985, 7.908, 0.703], [5.958, 7.895, 2.082], [5.943, 1.94, 3.483], [3.966, 1.965, 4.852], [3.958, 0.017, 6.24], [5.969, 7.891, 7.564], [5.976, 1.969, 8.93], [3.968, 1.966, 10.332], [3.945, 3.96, 0.683], [5.939, 3.976, 2.104], [5.963, 5.972, 3.448], [3.968, 5.949, 4.804], [3.988, 3.939, 6.21], [5.95, 3.977, 7.589], [5.945, 5.942, 8.899], [3.966, 5.95, 10.266], [7.883, 0.011, 11.705], [1.94, 7.889, 13.086], [1.974, 1.97, 14.508], [7.911, 1.95, 15.871], [7.91, 3.941, 11.685], [1.967, 3.982, 13.115], [1.939, 5.944, 14.482], [7.917, 5.968, 15.84], [3.989, 7.894, 11.739], [5.974, 7.888, 13.091], [5.943, 1.934, 14.49], [3.962, 1.945, 15.855], [3.961, 3.977, 11.709], [5.947, 3.984, 13.13], [5.977, 5.979, 14.475], [3.955, 5.974, 15.8], [0.03, -0.001, 17.206], [1.989, 0.019, 18.556], [2.008, 1.946, 19.93], [0.033, 1.95, 21.296], [0.004, 7.891, 22.668], [1.978, 7.907, 23.993], [1.957, 1.972, 25.313], [0.001, 1.953, 26.651], [7.887, 3.962, 17.196], [1.985, 3.939, 18.593], [1.988, 5.972, 19.964], [0.002, 5.964, 21.316], [0.013, 3.983, 22.672], [2.004, 3.964, 24.026], [1.985, 5.943, 25.344], [0.029, 5.96, 26.684], [3.929, 7.929, 17.199], [5.927, 7.909, 18.535], [5.907, 1.995, 19.942], [3.926, 1.975, 21.316], [3.952, 0.008, 22.656], [5.935, 0.022, 23.966], [5.956, 1.965, 25.312], [3.955, 1.95, 26.663], [3.987, 3.944, 17.189], [5.932, 3.964, 18.583], [5.927, 5.921, 19.967], [3.956, 5.939, 21.351], [3.945, 3.949, 22.66], [5.912, 3.937, 23.999], [5.926, 5.952, 25.343], [3.925, 5.965, 26.694], [0.033, 0.009, 28.014], [1.977, 0.024, 29.386], [2.001, 1.933, 30.784], [0.02, 1.939, 32.149], [7.898, 3.947, 28.019], [1.971, 3.931, 29.45], [1.967, 5.981, 30.799], [-0.004, 5.97, 32.175], [3.924, 7.894, 28.04], [5.937, 7.906, 29.355], [5.91, 1.992, 30.764], [3.936, 1.967, 32.138], [3.972, 3.98, 28.048], [5.942, 3.963, 29.406], [5.946, 5.92, 30.79], [3.959, 5.943, 32.142]]}, "run_times": ["r²SCAN+rVV10 relaxation of a strained layer in VASP, 2 runs (32 atoms): 1,053 to 1,179 s each on 16 vCPUs (AMD EPYC).", "r²SCAN and HSE06 levels of a strained layer in VASP, 2 runs (32 atoms): 1,033 to 2,235 s each on 16 vCPUs (AMD EPYC).", "r²SCAN levels of a strained layer, without and with spin–orbit coupling, in VASP, 2 runs (32 atoms): 558 to 566 s each on 16 vCPUs (AMD EPYC, Intel Xeon).", "r²SCAN relaxation of the superlattice in VASP (96 atoms): 805 s on 60 vCPUs (AMD EPYC)."]}